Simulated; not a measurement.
{"material": "amorphous SiO₂/largely crystalline HfO₂ with an oxide layer of Pr, at 3.6×10¹⁴ cations/cm²", "family": "thinner and thicker dipole layers between amorphous silica and largely crystalline hafnia", "design": {"dopant": "Pr", "codopant": null, "share": 50, "cations": 4}, "added_cations_1e14_per_cm2": {"Pr": 3.63}, "method": "Learned potentials made this structure. NEP89 quenched the two films, and PET-MAD relaxed them, and then, with every mass set to 25 u, melted the middle of the stack at 5000 K, held it at 3200 K for 4.5 ps, cooled it to 1400 K in 9 ps and then to 100 K, and relaxed it. r²SCAN in our DFT code at 500 eV (PAW, Γ point, dipole correction) then relaxed it for up to 12 steps, towards 0.12 eV/Å. Atoms tagged 0 stayed where the potentials put them, and those tagged 2 moved as one body. The undoped stacks' and crystalline oxides' values were calculated beforehand in our DFT code, with the same PAW files. A threshold shift is the vacuum step of a blank, which is the same stack with a layer of HfO₂, less this stack's. The learned potential is poor for open 4f shells, so it melted La in place of Pr, and only the DFT relaxation tells the two apart. There Pr is trivalent, with its 4f electrons held in the core, so their levels are left out of the gap. The blank's layer has as many cations as this one. What HSE06 adds to the blank is taken from a blank with eight. No cell was tested for whether bonds still join the silica to the hafnia.", "check_against_measurements": "At this dose the method failed its check. With La, Al and Y, mean shifts from the blank were 0.165 V off, where predicting no shift gives 0.166, though the three came out in the measured order. From the stack with no layer, which wasn't the check's zero, they were 0.05 V off. The measured values were interpolated or scaled from other doses, and the other elements and quantities are unchecked at this one. No measured shift was compared for Pr.", "limits": "There is no silicon channel, gate metal or fixed charge, and the layer was put at the interface by hand. The potentials have no explicit long-range electrostatics. PET-MAD's energies favour large dipoles more than r²SCAN's do, so it probably exaggerates differences between layers. The slab's free faces can set its gap. The melt's height is fixed by an assumed volume for each oxide, which the added thickness mostly repeats.", "note": "This is one small glass. Its step scatters from glass to glass by 0.6 to 1.2 V, depending on the layer, so only the mean of many is a prediction. A state's shares are as our DFT code divides it among the atoms, and another division would give other shares.", "caution": "Some of these results are doubtful; see the notes after them.", "zero_of_the_shifts": "The blank only adds HfO₂ to HfO₂, which should shift nothing, yet its vacuum step lies 0.21 ± 0.05 V from that of the stack with no layer, for an unknown cause. So the zero of these shifts is unsure by about that much, and those from the blank were mostly more negative than the measured ones.", "threshold_shift_of_all_cells_V": {"mean": -0.309, "standard_error": 0.072, "cells": 127, "mean_from_the_stack_with_no_layer": -0.095}, "r2SCAN": {"vacuum_step_hafnia_less_silica_eV": -1.387, "slab_gap_eV": 4.483, "highest_filled_state_shares": {"O": 0.94, "Si": 0.0, "Hf": 0.05, "Pr": 0.01}, "lowest_empty_state_shares": {"O": 0.39, "Si": 0.0, "Hf": 0.6, "Pr": 0.0}, "threshold_shift_V": -0.226, "largest_force_left_eV_per_angstrom": 0.092, "dopants": {"Pr": {"effective_coordination_number": 5.85, "oxygen_bond_angstrom": 2.438, "share_of_its_oxygens_on_Si": 0.5, "share_of_its_oxygens_on_Hf": 0.77}}, "Si_O_Si_bridges": 42, "oxygens_on_one_Si": 13, "O_O_bonds": 0}, "structure_from_the_learned_potentials": {"cell_angstrom": [10.5, 10.5, 28.0], "elements": "O O O O O O Si O O O O Si O Si O O O O O O Si Si O O O Si O O Si Si O O Si O O O Si Si O O O Si O Si O Si O O O O O Si Si Si O O Si Si O Si O Si O Si O O O Si O O O Si O Hf Hf O O Hf O Hf Hf O O Hf O O Hf O O O O O Hf Hf Hf O O O O O O Hf O Hf O O O Hf O Hf O Hf Hf Hf O O Hf O O O O O O Hf O O O O O O O O Hf O O O Hf Hf O O Hf Hf O O O O O O Pr Pr Pr O O Pr", "tags": "0111001010010010101010111001010000101100101101000110011100100100110111011222112211222222211111112221222212221112211111212111122211211221212221111111111111", "positions_angstrom": [[5.513, 0.102, 5.562], [9.575, 0.756, 9.86], [9.872, 6.815, 12.29], [6.294, 7.161, 10.463], [1.048, 9.253, 6.326], [4.401, 6.578, 8.45], [4.312, 3.347, 9.681], [0.268, 1.223, 5.521], [3.041, 1.322, 12.858], [9.171, 1.807, 7.507], [7.974, 6.078, 5.393], [2.97, 1.145, 11.261], [6.774, 4.021, 6.371], [9.333, 6.546, 8.135], [8.149, 9.911, 11.71], [2.059, 8.61, 8.639], [10.385, 9.195, 11.15], [5.366, 3.629, 8.453], [9.58, 6.9, 9.725], [2.837, 3.448, 9.013], [5.163, 7.646, 9.375], [8.251, 4.642, 6.172], [4.55, 4.498, 10.812], [5.93, 3.984, 12.997], [3.412, 4.496, 13.366], [6.03, 10.327, 8.576], [4.247, 4.987, 6.408], [6.235, 0.117, 10.156], [10.263, 1.562, 8.66], [2.494, 8.638, 10.193], [8.074, 7.434, 7.58], [4.642, 2.486, 6.154], [9.298, 1.867, 5.887], [9.106, 3.44, 5.45], [9.891, 1.231, 12.455], [2.879, 0.58, 6.061], [6.627, 10.386, 11.738], [8.746, 6.01, 13.109], [4.71, 0.629, 8.036], [7.489, 8.835, 5.466], [4.394, 10.49, 16.83], [4.408, 0.924, 6.446], [1.564, 7.483, 10.881], [1.96, 8.55, 17.886], [7.22, 0.104, 7.523], [4.666, 4.816, 12.395], [5.75, 8.758, 8.339], [9.016, 5.047, 7.561], [2.831, 7.26, 6.505], [1.635, 1.978, 10.851], [2.61, 10.138, 10.794], [1.318, 0.357, 6.442], [1.547, 7.996, 7.232], [1.484, 3.396, 9.99], [0.848, 7.466, 17.117], [1.179, 4.404, 11.18], [7.268, 7.373, 6.146], [4.265, 6.544, 6.828], [6.551, 1.208, 12.683], [5.257, 3.793, 6.84], [1.049, 0.831, 7.978], [6.04, 7.448, 12.053], [5.643, 7.14, 6.186], [7.098, 10.354, 5.911], [4.234, 1.922, 10.521], [4.027, 8.175, 10.374], [0.276, 7.023, 7.514], [9.57, 0.097, 11.349], [4.82, 6.477, 12.604], [0.211, 3.074, 9.058], [8.124, 0.929, 5.249], [10.432, 7.575, 10.97], [0.137, 2.224, 17.429], [0.436, 1.892, 22.32], [0.437, 7.147, 22.318], [5.689, 3.045, 22.742], [3.176, 5.329, 17.01], [3.763, 6.287, 18.68], [9.19, 8.296, 22.743], [9.188, 9.732, 21.215], [9.283, 3.555, 16.738], [7.863, 2.42, 17.643], [2.182, 8.294, 22.745], [7.436, 7.148, 22.324], [7.436, 0.643, 20.734], [3.936, 0.642, 20.732], [2.187, 4.481, 21.222], [5.687, 8.296, 22.751], [9.187, 5.854, 22.692], [4.08, 2.749, 17.028], [5.743, 2.025, 18.771], [0.379, 4.792, 17.006], [0.676, 0.731, 18.614], [6.862, 6.325, 15.364], [7.343, 0.712, 18.604], [9.254, 10.347, 18.918], [7.44, 3.369, 20.927], [3.937, 5.894, 20.737], [0.44, 5.885, 20.739], [5.549, 7.281, 18.596], [0.438, 3.36, 20.93], [3.936, 7.145, 22.323], [5.684, 0.605, 22.689], [2.186, 9.73, 21.213], [5.401, 7.765, 15.336], [0.437, 8.609, 20.92], [2.19, 5.852, 22.693], [5.688, 4.485, 21.218], [6.439, 2.638, 15.299], [4.069, 0.967, 18.504], [8.843, 6.245, 14.72], [5.686, 9.733, 21.219], [9.19, 4.483, 21.221], [7.475, 6.138, 18.627], [5.732, 4.758, 18.902], [2.102, 4.73, 19.124], [2.078, 3.513, 17.262], [5.651, 9.971, 19.081], [2.185, 3.042, 22.75], [2.35, 9.854, 19.054], [3.937, 3.368, 20.932], [8.652, 4.434, 12.766], [2.296, 1.966, 18.68], [5.528, 8.838, 17.173], [1.972, 3.096, 15.287], [9.186, 0.602, 22.687], [3.938, 8.616, 20.934], [0.436, 0.636, 20.735], [9.194, 7.304, 18.706], [0.986, 9.839, 17.176], [7.436, 5.895, 20.739], [9.148, 2.971, 14.865], [6.01, 3.461, 17.26], [9.187, 3.044, 22.747], [5.685, 5.854, 22.691], [7.248, 10.024, 17.007], [7.437, 1.899, 22.316], [0.374, 6.047, 18.628], [7.436, 8.616, 20.932], [2.185, 0.6, 22.686], [3.936, 1.895, 22.318], [7.472, 2.812, 13.619], [7.355, 7.434, 16.921], [5.352, 5.071, 15.637], [3.422, 8.056, 17.221], [5.841, 9.042, 12.332], [7.256, 6.81, 12.976], [9.138, 4.77, 19.065], [4.11, 2.403, 14.57], [0.705, 3.065, 13.066], [9.326, 8.737, 16.895], [7.603, 4.922, 16.886], [2.063, 7.363, 19.144], [3.501, 6.405, 15.096]]}, "structure_after_r2SCAN": {"cell_angstrom": [10.5, 10.5, 28.0], "elements": "O O O O O O Si O O O O Si O Si O O O O O O Si Si O O O Si O O Si Si O O Si O O O Si Si O O O Si O Si O Si O O O O O Si Si Si O O Si Si O Si O Si O Si O O O Si O O O Si O Hf Hf O O Hf O Hf Hf O O Hf O O Hf O O O O O Hf Hf Hf O O O O O O Hf O Hf O O O Hf O Hf O Hf Hf Hf O O Hf O O O O O O Hf O O O O O O O O Hf O O O Hf Hf O O Hf Hf O O O O O O Pr Pr Pr O O Pr", "tags": "0111001010010010101010111001010000101100101101000110011100100100110111011222112211222222211111112221222212221112211111212111122211211221212221111111111111", "positions_angstrom": [[5.513, 0.102, 5.562], [9.568, 0.694, 9.813], [10.127, 6.734, 12.221], [6.415, 7.045, 10.34], [1.048, 9.253, 6.326], [4.401, 6.578, 8.45], [4.317, 3.319, 9.646], [0.268, 1.223, 5.521], [3.036, 1.196, 12.753], [9.171, 1.807, 7.507], [7.974, 6.078, 5.393], [3.002, 1.067, 11.16], [6.774, 4.021, 6.371], [9.333, 6.546, 8.135], [8.17, 9.696, 11.532], [2.059, 8.61, 8.639], [10.494, 9.193, 11.192], [5.366, 3.629, 8.453], [9.607, 6.93, 9.716], [2.837, 3.448, 9.013], [5.233, 7.601, 9.354], [8.251, 4.642, 6.172], [4.656, 4.463, 10.727], [6.236, 3.691, 12.726], [3.734, 4.229, 13.281], [6.03, 10.327, 8.576], [4.247, 4.987, 6.408], [6.22, 0.075, 10.154], [10.263, 1.562, 8.66], [2.603, 8.567, 10.15], [8.074, 7.434, 7.58], [4.642, 2.486, 6.154], [9.298, 1.867, 5.887], [9.106, 3.44, 5.45], [9.618, 1.189, 12.411], [2.879, 0.58, 6.061], [6.658, 10.198, 11.688], [9.034, 5.797, 12.912], [4.71, 0.629, 8.036], [7.489, 8.835, 5.466], [4.784, 10.322, 16.362], [4.408, 0.924, 6.446], [1.662, 7.441, 10.84], [2.329, 8.333, 17.441], [7.22, 0.104, 7.523], [4.96, 4.576, 12.294], [5.75, 8.758, 8.339], [9.016, 5.047, 7.561], [2.831, 7.26, 6.505], [1.626, 1.837, 10.748], [2.727, 10.06, 10.715], [1.318, 0.357, 6.442], [1.547, 7.996, 7.232], [1.507, 3.337, 10.008], [1.239, 7.246, 16.663], [1.346, 4.285, 11.262], [7.268, 7.373, 6.146], [4.265, 6.544, 6.828], [6.576, 0.955, 12.684], [5.257, 3.793, 6.84], [1.049, 0.831, 7.978], [6.258, 7.254, 11.95], [5.643, 7.14, 6.186], [7.098, 10.354, 5.911], [4.249, 1.894, 10.476], [4.118, 8.087, 10.395], [0.276, 7.023, 7.514], [9.533, 0.014, 11.278], [5.108, 6.235, 12.54], [0.193, 3.068, 9.107], [8.124, 0.929, 5.249], [10.543, 7.573, 10.916], [0.49, 2.064, 17.149], [0.816, 1.649, 21.885], [0.817, 6.904, 21.883], [6.069, 2.802, 22.306], [3.526, 5.085, 16.653], [4.148, 6.065, 18.272], [9.57, 8.053, 22.308], [9.567, 9.489, 20.779], [9.644, 3.43, 16.518], [8.243, 2.22, 17.334], [2.562, 8.051, 22.309], [7.816, 6.905, 21.888], [7.816, 0.4, 20.298], [4.316, 0.399, 20.296], [2.567, 4.238, 20.786], [6.067, 8.053, 22.315], [9.567, 5.611, 22.256], [4.448, 2.525, 16.677], [6.112, 1.78, 18.385], [0.798, 4.6, 16.585], [1.038, 0.49, 18.188], [7.141, 6.098, 15.025], [7.723, 0.482, 18.171], [9.624, 10.079, 18.481], [7.82, 3.126, 20.491], [4.317, 5.651, 20.301], [0.82, 5.642, 20.303], [5.913, 7.072, 18.18], [0.818, 3.116, 20.494], [4.316, 6.902, 21.887], [6.064, 0.362, 22.253], [2.566, 9.486, 20.778], [5.725, 7.559, 14.95], [0.816, 8.366, 20.485], [2.569, 5.609, 22.257], [6.068, 4.242, 20.782], [6.85, 2.413, 15.025], [4.444, 0.735, 18.081], [9.163, 5.994, 14.512], [6.066, 9.49, 20.784], [9.57, 4.24, 20.785], [7.81, 5.967, 18.222], [6.081, 4.553, 18.537], [2.464, 4.5, 18.73], [2.447, 3.263, 16.928], [6.022, 9.732, 18.636], [2.565, 2.798, 22.314], [2.727, 9.612, 18.614], [4.317, 3.124, 20.497], [8.908, 4.251, 12.512], [2.669, 1.702, 18.306], [5.901, 8.648, 16.732], [2.308, 2.733, 15.023], [9.566, 0.359, 22.252], [4.318, 8.373, 20.498], [0.816, 0.392, 20.3], [9.573, 7.066, 18.284], [1.352, 9.624, 16.733], [7.816, 5.652, 20.304], [9.534, 2.825, 14.622], [6.378, 3.239, 16.912], [9.567, 2.801, 22.311], [6.065, 5.611, 22.256], [7.627, 9.841, 16.544], [7.817, 1.656, 21.881], [0.775, 5.845, 18.196], [7.816, 8.373, 20.497], [2.565, 0.357, 22.25], [4.316, 1.652, 21.882], [7.9, 2.534, 13.346], [7.685, 7.263, 16.538], [5.686, 4.84, 15.344], [3.797, 7.857, 16.793], [5.953, 8.818, 12.264], [7.544, 6.626, 12.77], [9.544, 4.524, 18.608], [4.531, 2.1, 14.301], [0.99, 2.801, 13.079], [9.68, 8.503, 16.504], [7.924, 4.732, 16.555], [2.432, 7.145, 18.712], [3.784, 6.232, 14.775]]}, "notes_on_the_results": {"known_limit": "Where our DFT code holds a lanthanide's 4f shell in the core, it uses pslibrary's PAW files with an added f projector. That projector was set by agreement with VASP, so a repeat in VASP isn't wholly independent. "}, "run_times": ["melt and quench of 2 cells with the learned potential PET-MAD, 64 runs (154 atoms): 2,975 to 7,373 s each on 4 vCPUs (AMD EPYC, Intel Xeon).", "r²SCAN relaxation in our DFT code, 128 runs (154 atoms): 126 to 710 s each on 16 vCPUs (AMD EPYC, Intel Xeon).", "HSE06 single point in our DFT code, 4 runs (154 atoms): 412 to 942 s each on 16 vCPUs (AMD EPYC, Intel Xeon)."]}